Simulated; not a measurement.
{"formula": "NaAgF4", "space_group": "I4/mcm", "property": "relaxed structure and formation energy", "method": {"name": "r²SCAN", "program": "dft", "known_error": "On oxides and halides in our tests, it missed measured formation enthalpies by 0.07 eV per atom and volumes by 1% on average. Its competing phases and elements may have used any of our builds. Put on one zero, their energies agreed within 0.13 meV per atom in nine of ten, but about one magnetic run in fifty ended in another state."}, "notes": ["A learned potential took the relaxation's first steps, and DFT finished it. No distortion of lower symmetry was looked for, except any that an order of spins or orbitals brings, so the crystal may be unstable against one.", "The hull is built from a list of measured and predicted phases of these elements, in the same method. Most of those were relaxed by a learned potential and then loosely by DFT, which in a few left the potential's cell as it was.", "In our tests the cohesive energies of 22 transition metals missed by 0.4 eV per atom on average, and a compound carries its elements' errors in proportion.", "The formation energy is relative to bcc Na, fcc Ag and F₂ molecules.", "In our tests on oxides and fluorides of Cu or Ag that is beyond divalent, the gap in r²SCAN was typically 45 to 65% narrower than HSE06's, which may itself be too wide."], "structure": {"cell": {"a": 5.498, "c": 10.462}, "sites": [["Na", "4a", 0, 0, 0.25], ["Ag", "4d", 0, 0.5, 0], ["F", "16l", 0.1791, 0.6791, 0.1273]], "relaxed_in": "r²SCAN", "before_relaxation": {"source": "a measured one from the Crystallography Open Database", "space_group": "I4/mcm", "cell": {"a": 5.54, "c": 10.56}, "sites": [["Na", "4a", 0, 0, 0.25], ["Ag", "4d", 0, 0.5, 0], ["F", "16l", 0.171, 0.671, 0.127]]}}, "values": {"formation_energy_eV_per_atom": -1.891, "energy_above_hull_meV_per_atom": 0, "cohesive_energy_eV_per_atom": 3.13, "band_gap_eV": 1.84, "gap_is_direct": false, "least_direct_gap_eV": 1.89, "density_g_per_cm3": 4.35, "volume_Å3_per_atom": 13.17, "magnetic_order": "none", "dimensions_of_bonding": 3, "is_polar": false, "nearest_neighbours_Å": {"Ag–F": 1.93, "Na–F": 2.39}, "neighbours": {"Na": "8 F at 2.39 Å", "Ag": "4 F at 1.93 Å [AgF₄ square]", "F": "1 Ag at 1.93 Å and 2 Na at 2.39 Å"}, "shortest_distances_of_other_pairs_Å": {"Na–Ag": 3.79, "Na–Na": 3.89, "Ag–Ag": 3.89}, "lowest_mixture_of_other_formulas": [{"formula": "Na4Ag3F12", "space_group": "Im-3", "share_of_atoms": 0.633, "formation_energy_eV_per_atom": -2.009, "structure_is_from": "Alexandria"}, {"formula": "NaAgF5", "space_group": "C2/c", "share_of_atoms": 0.233, "formation_energy_eV_per_atom": -1.613, "structure_is_from": "Alexandria"}, {"formula": "AgF3", "space_group": "R-3c", "share_of_atoms": 0.133, "formation_energy_eV_per_atom": -1.162, "structure_is_from": "our own calculations"}], "energy_above_that_mixture_meV_per_atom": -87}, "measured": ["Measured at an unlisted temperature: a = 5.540 Å and c = 10.560 Å (Hoppe and Homann, Zeitschrift für anorganische und allgemeine Chemie, 1970; COD 1509326). The relaxed volume is 2.4% smaller. In the measured cell, the relaxed fractional coordinates put every atom within 0.07 Å of its measured place.", "Measured: density 4.23 g/cm³ (KBrF4 type, powder, X-ray density).", "Measured: volume 13.50 Å³/atom (diffraction)."], "notes_on_the_results": {"notes": ["Through its 8 F, Na shares edges with 4 Na, and corners with 8 Ag. Through its 4 F, Ag shares corners with 8 Na.", "No other structure of this formula was found to lie lower.", "The relaxed crystal is itself among the listed phases, one from the Materials Project, and the Materials Project or the COD lists a sample in its space group.", "No moments survive from a start with parallel spins.", "The band gap is indirect, from the zone-boundary point k = (0, 0, 1) to the zone-boundary point k = (0.5, 0.5, 0). The least direct gap lies at the zone-boundary point k = (0.5, 0.5, 0). Here k is in the reciprocal axes of the conventional cell."]}, "run_times": {"relaxation_and_ground_state": ["r²SCAN single point, 2 runs (12 atoms): 7 s (245 k-points) and 8 s (75 k-points, spin-polarised) on 4 vCPUs (AMD EPYC).", "r²SCAN relaxation (12 atoms, 75 k-points, 5 steps): 10 s on 4 vCPUs (AMD EPYC).", "r²SCAN single point with band energies, 2 runs (12 atoms, 75 k-points): 7 s (bands at 18 k-points) and 10 s (bands at 63 k-points) on 4 vCPUs (AMD EPYC).", "Together these used 2.8 vCPU-minutes."]}}